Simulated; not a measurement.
{"formula": "WNiRhPt3", "space_group": "Cmcm", "property": "electric field gradients and quadrupole couplings", "method": {"name": "r²SCAN", "program": "our DFT code", "known_error": "These runs use our DFT code's usual PAW data, as the ground state did."}, "notes": ["The gradients are for atoms at rest. Vzz is the tensor's principal value of largest size. A coupling is the size of eQVzz/h, for the isotope's tabulated quadrupole moment Q (Stone, IAEA, INDC(NDS)-0833, 2021). A site's number counts its element's sites in the structure's order.", "Spin–orbit coupling is left out, which can move the gradients at and beside W and Pt. In our tests it moved some heavy elements' by next to nothing, and Bi's in Bi₂Se₃ by over half.", "The gradients are those of the magnetic state, whose order, uneven filling of the orbitals or slight distortion can give a site a gradient or an asymmetry that the structure's symmetry forbids. Where it makes a site's atoms differ, the largest is given. An NQR line leaves out the hyperfine field of that order, which would split it.", "The remaining notes are on the crystal's structure and ground state.", "r²SCAN can give a metal moments that are too large, or that the real one lacks, and can choose the wrong order."], "caution": "Some of these results are doubtful; see the notes after them.", "structure": {"cell": {"a": 2.749, "b": 14.131, "c": 8.888}, "sites": [["W", "4a", 0, 0, 0], ["Ni", "4c", 0, 0.218, 0.25], ["Rh", "4c", 0, 0.5531, 0.25], ["Pt", "4c", 0, 0.8826, 0.25], ["Pt", "8f", 0, 0.3344, 0.5102]], "relaxed_in": "r²SCAN", "starting_structure": "a calculated one from the Alexandria database"}, "values": {"sites": {"W": {"Vzz_1e21_V_per_m2": 9.14, "asymmetry": 0.67}, "Ni": {"Vzz_1e21_V_per_m2": -2.23, "asymmetry": 0.23, "isotope": "61Ni", "quadrupole_coupling_size_MHz": 8.75, "highest_NQR_line_MHz": 4.41}, "Rh": {"Vzz_1e21_V_per_m2": -2.4, "asymmetry": 0.98}, "Pt1": {"Vzz_1e21_V_per_m2": -5.41, "asymmetry": 0.8, "Vzz_axis": "along a (towards a neighbouring Pt)"}, "Pt2": {"Vzz_1e21_V_per_m2": 8.41, "asymmetry": 0.23, "Vzz_axis": "at 68° to its shortest bond (to Ni)"}}}, "ground_state": {"method": "r²SCAN", "program": "our DFT code", "energy_above_hull_meV_per_atom": 92, "magnetic_order": "antiferromagnetic"}, "notes_on_the_results": {"notes": ["At Pt1, a coarser mesh of k-points changes the gradient by 7%.", "By Löwdin's projections in our DFT code, Pt1's d orbitals hold 8.95 electrons, and dxy + dx²−y² − (dxz + dyz)/2 − dz² is −0.03, with z along the axis of Vzz; Pt2's d orbitals hold 8.94 electrons, and dxy + dx²−y² − (dxz + dyz)/2 − dz² is +0.07, with z along the axis of Vzz. These counts move charge from anions to cations, so they compare only between sites with like neighbours, and to about 0.03 electron. A positive imbalance makes Vzz more positive, but uneven p orbitals, which aren't counted, often outweigh it.", "The gradient at Pt1 and Pt2 is what is left of large parts that cancel.", "The gradient at Ni is less sure than the known error says. In our repeats of gradients over 0.3 × 10²¹ V/m² that passed our other checks, our DFT code's and VASP's sizes differed by over a quarter at 17 of 48 sites of Ni, against 4% of the sites of most other elements.", "At W, Ni and Rh, a coarser mesh of k-points may change the gradient by up to a quarter, or by 0.04 × 10²¹ V/m² where it is small.", "We haven't compared a gradient at W, Pt1 and Pt2 with measurement, so the known error doesn't cover it.", "Where the asymmetry is near 1, Vzz's sign and axis say little."]}, "run_times": {"this_property": ["Our DFT code, r²SCAN single point with electric field gradients (12 atoms, 1,152 k-points, spin-polarised): 3.5 min on 16 vCPUs (Intel Xeon).", "Our DFT code, r²SCAN single point with electric field gradients on a coarser k-mesh as a check (12 atoms, 540 k-points, spin-polarised): 2.6 min on 16 vCPUs (Intel Xeon).", "Our DFT code, r²SCAN single point (12 atoms, 648 k-points, spin-polarised): 2.5 min on 16 vCPUs (Intel Xeon).", "Together these used 2.3 vCPU-hours."]}}